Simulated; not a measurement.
{"formula": "Sc2WAl3", "space_group": "P6_3/mmc", "property": "electric field gradients and quadrupole couplings", "method": {"name": "r²SCAN", "program": "dft", "known_error": "In our tests on 74 crystals, 83 quadrupole couplings of various elements lay typically 10% from the measured ones, and within 25% four times in five, though small ones can be far off."}, "notes": ["The gradients are for atoms at rest. Vzz is the tensor's principal value of largest size. A coupling is the size of eQVzz/h, for the isotope's tabulated quadrupole moment Q (Stone, IAEA, INDC(NDS)-0833, 2021).", "Spin–orbit coupling is left out, which can move the gradients at and beside W. In our tests it moved some heavy elements' by next to nothing, and Bi's in Bi₂Se₃ by over half.", "We haven't compared a gradient at W with measurement, so the known error doesn't cover it."], "caution": "Some of these results are doubtful; see the notes after them.", "structure": {"cell": {"a": 5.337, "c": 8.841}, "sites": [["Sc", "4f", "1/3", "2/3", 0.0424], ["W", "2a", 0, 0, 0], ["Al", "6h", 0.8352, 0.6704, 0.25]], "relaxed_in": "r²SCAN", "starting_structure": "a calculated one from the Alexandria database"}, "values": {"sites": {"Sc": {"Vzz_1e21_V_per_m2": 4.73, "asymmetry": 0.0, "isotope": "45Sc", "quadrupole_coupling_size_MHz": 25.2, "highest_NQR_line_MHz": 5.39}, "W": {"Vzz_1e21_V_per_m2": -2.94, "asymmetry": 0.0}, "Al": {"Vzz_1e21_V_per_m2": -3.16, "asymmetry": 0.81, "Vzz_axis": "along c", "isotope": "27Al", "quadrupole_coupling_size_MHz": 11.2, "highest_NQR_line_MHz": 3.06}}}, "ground_state": {"method": "r²SCAN", "program": "dft", "energy_above_hull_meV_per_atom": 79, "magnetic_order": "none"}, "notes_on_the_results": {"notes": ["By Löwdin's projections, Al's p orbital along the axis of Vzz holds 1.02 electrons, and the two across it 0.75 each on average. These counts move charge from anions to cations, so they compare only between sites with like neighbours, and to about 0.03 electron. In our tests such counts followed large changes of a gradient, but not always those of about 10%.", "At Sc and W, a coarser mesh of k-points may change the gradient by up to a quarter, or by 0.04 × 10²¹ V/m² where it is small.", "Where the asymmetry is near 1, Vzz's sign and axis say little."]}, "run_times": {"this_property": ["r²SCAN single point with electric field gradients (12 atoms, 1,152 k-points): 8 s on 16 vCPUs (AMD EPYC).", "r²SCAN single point with electric field gradients (12 atoms, 486 k-points): 8 s on 4 vCPUs (AMD EPYC).", "r²SCAN single point (12 atoms, 486 k-points): 9 s on 4 vCPUs (AMD EPYC).", "Together these used 3.3 vCPU-minutes."]}}